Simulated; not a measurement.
{"fragment": "C", "formula": "C", "covered_by": "CHC*, 4 in the cell, or 4.0 a nm²", "face": "Rh(111)", "about": "Part of a network of reactions for the thermal atomic layer deposition of Rh on itself. The slab was cut from the crystal at rev-vdW-DF2's lattice (a = 3.811 Å), and is 6.6 Å thick, with its lowest 50% of atoms held. In rev-vdW-DF2's tests of this slab with Cl, CO and an adatom, a finer k-mesh than the energies' moved an energy of adsorption by up to 0.01 eV (0.6%), a wider cell (where the site was the same) by 0.04 eV (2.1%), and more held layers by 0.06 eV (3.0%), where the percentages are of those energies' mean size. The clean slab has no moment in rev-vdW-DF2, but r²SCAN+rVV10 has a magnetic state that is 3 meV an atom lower, which isn't used.", "method": "Plane-wave PAW DFT in our DFT code. rev-vdW-DF2 made the structures and vibrations, from starts that learned potentials proposed, and r²SCAN+rVV10, optB88-vdW and RPBE are single points on those structures. optB88-vdW is close kin to rev-vdW-DF2, so their agreement shows little. RPBE has no dispersion, so it binds large fragments too weakly, to the slab and to each other. A star marks what is adsorbed. Energies are electronic, with no zero-point energy unless they say so. PET-MAD ran with D3 dispersion. The slab is Rh64, with its lowest 32 atoms held, in a cell of 1.01 nm² by 22.5 Å, with a dipole correction. Its k-mesh is 2×2 shifted for structures and 3×3 shifted for energies, which are extrapolated from a Gaussian smearing of 0.2 eV. Each energy had a search for lower electronic states. rev-vdW-DF2's also tested for a magnet, and the other methods have spin only where it found one. In a bond or a structure the slab's atoms are marked (s) and the layer's (l), and z is from the slab's highest atom under the layer alone. Atoms count as bonded within 1.22 times the sum of their covalent radii plus 0.1 Å, and hollows of different stacking aren't told apart. Wavenumbers are with the slab held still, so by the reduced mass the stretch of a bond to one of its atoms is too low, by up to about half where that atom is much the lighter. The layer is held still too, so the stretch of a heavy atom's bond to one of its light atoms can be several times too low. The layer's copies are spectators, and whatever the equation names is added to them. Every structure has that same count, which stay whole on the slab but are arranged anew, and its energy is taken against the layer alone, as its own search arranged it, which needn't be the lowest way. What is added can squeeze the spectators into the rest of a small cell, which can cost more than on a wide face at this coverage. Only a metal atom that is added, bare or in a complex, may bond to spectators, and not if one of its ligands is their like. Any other bond to one counts as another species, and so as another step. Whether such a layer would form, or last at a process's temperature, isn't tested here.", "the_layer_alone_in_rev-vdW-DF2": {"copies_by_their_bonds": {"C to 2 Rh; C to 3 Rh": 2, "C to 3 Rh (×2)": 2}, "it_rebuilds_the_face": "It moves atoms of the slab by up to about 0.9 Å."}, "known_errors": ["Against 9 binding energies of H, O and small molecules on Ru, Rh and Ir, derived from measurements, the mean absolute error was 0.33 eV (29% of the mean size) in rev-vdW-DF2, 0.49 (43%) in r²SCAN+rVV10, 0.33 (29%) in optB88-vdW and 0.29 (25%) in RPBE. In rev-vdW-DF2, all of them were too strong. RPBE's error is mostly that of NH₃ and two alkanes, which it binds too weakly or not at all. In rev-vdW-DF2, 7 differences between them of over 0.2 eV (0.61 on average) were 25% off, and 100% had the right sign. So rev-vdW-DF2 missed our pass mark (0.2 eV and 25%, with differences under 50% off and 85% right in sign). Trends between faces are barely tested. No measured case had a halogen, a precursor or a large ligand, or was on Mo or a compound.", "That check is of clean faces. Among spectators only two values were checked, water's binding among O on Ru and CO's barrier to burning among O on Rh (with 0.44 of a layer, against the measured 0.5), and the mean absolute error was 0.18 eV (20% of the mean size) in rev-vdW-DF2, 0.33 (37%) in r²SCAN+rVV10, 0.18 (21%) in optB88-vdW and 0.27 (30%) in RPBE. These are too few for a pass.", "A lower arrangement may exist. A fragment that is no step's reactant has seldom had such a start.", "Of 161 random states and tops on covered faces, a search twice as long from another seed found one lower by over 0.1 eV for 29 (18%), by 1.12 eV at most, and only a higher one for 25. It found one for 1 of the 2 that had none.", "In 14 random cases with no spin in the narrower cells, VASP's r²SCAN+rVV10 gave the saddles' heights over their two ends within 0.008 eV of this program's on average (1.0% of their mean size), and 0.04 eV at worst."], "search": "The learned potential PET-MAD relaxed 56 starts, and then 32 changes to the lowest. Another learned potential relaxed the lowest again. DFT relaxed 4 of the proposed structures.", "reaction": "CH4(g) → C* + 2 H2(g)", "its_energy_eV": {"covered": {"rev-vdW-DF2": 1.76, "r²SCAN+rVV10": 1.81, "optB88-vdW": 1.79, "RPBE": 2.11, "range": "0.35 eV, 19% of their mean size (0.05 eV without RPBE)", "signs": "agree"}, "clean": {"rev-vdW-DF2": 1.39, "r²SCAN+rVV10": 1.4, "optB88-vdW": 1.47, "RPBE": 1.76}}, "rise_from_the_clean_face_eV": {"rev-vdW-DF2": 0.36, "r²SCAN+rVV10": 0.41, "optB88-vdW": 0.33, "RPBE": 0.34, "range": "0.08 eV, 22% of their mean size (0.08 eV without RPBE)", "signs": "agree"}, "in_rev-vdW-DF2": {"bonded": "C to 3 Rh", "bonded_on_the_clean_face": "C to 3 Rh", "bonds_to_the_slab_Å": {"C1–Rh(s)": [1.87, 1.87, 1.87]}, "bader_charge_e": -0.37, "work_function_eV": {"the_layer_alone": 4.68, "with_it": 4.64}, "wavenumbers_cm-1": "524 566 577", "to_the_nearest_spectators_Å": ["C1–C(l) 3.19", "C1–C(l) 3.19", "C1–C(l) 3.24"], "structure_Å": "C1 0.00 0.00 0.27; Rh(s) -1.42 -0.82 -0.63; Rh(s) 1.46 -0.83 -0.55; Rh(s) 0.02 1.66 -0.59; C(l) -2.89 -1.21 0.84; C(l) 0.51 3.09 0.85; C(l) 2.97 -1.14 0.88"}, "notes_on_the_results": {"doubts": ["C*, with the layer, moves an atom of the slab by about 0.9 Å, so it doesn't simply lie on the face as that was cut."]}, "run_times": ["a search for a fragment's layers with the learned potential PET-MAD (97 atoms): 1,938 s on 16 vCPUs (AMD EPYC).", "anneals by molecular dynamics, and relaxations with a learned potential, and not DFT (76 atoms): 111 s on one shared H100.", "relaxations with a learned potential, and not DFT, 2 runs (76 to 77 atoms): 1 s each on one shared H100.", "rev-vdW-DF2 relaxation of a slab in our DFT code, 9 runs (76 to 77 atoms): 57 to 445 s each on 16 vCPUs (AMD EPYC, Intel Xeon).", "rev-vdW-DF2 single point on a slab in our DFT code, with a search for lower electronic states, 6 runs (76 to 77 atoms): 22 to 731 s each on 16 vCPUs (AMD EPYC, Intel Xeon).", "a search for a fragment's poses with the learned potential PET-MAD (65 atoms): 41 s on 16 vCPUs (AMD EPYC).", "a search for a fragment's poses among spectators with the learned potential PET-MAD (77 atoms): 147 s on 16 vCPUs (AMD EPYC).", "r²SCAN+rVV10 single point on a slab in our DFT code, with a search for lower electronic states, 3 runs (76 to 77 atoms): 105 to 212 s each on 16 vCPUs (AMD EPYC).", "optB88-vdW single point on a slab in our DFT code, with a search for lower electronic states, 3 runs (76 to 77 atoms): 66 to 86 s each on 16 vCPUs (Intel Xeon).", "RPBE single point on a slab in our DFT code, with a search for lower electronic states, 3 runs (76 to 77 atoms): 51 to 100 s each on 16 vCPUs (AMD EPYC, Intel Xeon).", "rev-vdW-DF2 force constants of an adsorbate by finite differences in our DFT code (77 atoms): 116 s on 16 vCPUs (AMD EPYC)."]}